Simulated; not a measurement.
{"formula": "ScRhAu2", "space_group": "I-4m2", "property": "plasma frequency and Fermi velocity", "method": {"name": "r²SCAN", "program": "The DFT code and BoltzTraP2 26.3.1", "known_error": "In our tests on 28 metals, its plasma frequencies missed the measured ones by 13% in the median and were mostly too high, most of all in the magnets Fe and FeSn, at 1.7 and 2.6 times the measured."}, "notes": ["BoltzTraP2 interpolated the bands from 278 irreducible k-points. The sums over the Fermi surface are at 300 K, without spin–orbit coupling. The plasma frequency is Drude's, unscreened. All electrons are taken to have one mean free path λ, which isn't calculated. Correlations that make electrons heavier are left out."], "values": {"plasma_frequency_eV": 4.33, "rms_fermi_velocity_1e5_m_per_s": 5.41, "resistivity_times_mean_free_path_1e-16_ohm_m2": 14.9, "lowest_plasma_frequency_eV": 3.8, "highest_plasma_frequency_eV": 5.23, "resistivity_times_mean_free_path_along_best_axis_1e-16_ohm_m2": 11.1, "resistivity_times_mean_free_path_along_worst_axis_1e-16_ohm_m2": 17.9}, "structure": {"cell": {"a": 4.076, "c": 8.055}, "sites": [["Sc", "2a", 0, 0, 0], ["Rh", "2c", 0, 0.5, 0.25], ["Au", "2b", 0, 0, 0.5], ["Au", "2d", 0, 0.5, 0.75]], "relaxed_in": "r²SCAN", "starting_structure": "a calculated one from the Alexandria database"}, "ground_state": {"method": "r²SCAN", "program": "dft", "energy_above_hull_meV_per_atom": 55, "magnetic_order": "none"}, "notes_on_the_results": {"notes": ["The plasma frequency is 3.80 eV in the ab plane and 5.23 along c, with a root mean square of 4.33. On their own k-mesh, these sums have 0.41 states per eV and atom at the Fermi level.", "The resistivity times λ is 17.9 × 10⁻¹⁶ Ω m² in the ab plane and 11.1 along c, with a harmonic mean of 14.9.", "The remaining notes are on the crystal's structure and ground state.", "The crystal lies 55 meV per atom above another structure of this formula, one from OQMD in space group P4/mmm."]}, "run_times": {"this_property": ["r²SCAN single point with band energies, 3 runs (4 atoms, 800 k-points): from 19 s (bands at 105 k-points) to 28 s (bands at 278 k-points) on 4 vCPUs (Intel Xeon), summing to 71 s.", "BoltzTraP2, band interpolation and Boltzmann transport, 2 runs (4 atoms, 3 bands): 5 s (105 irreducible k-points) and 5 s (278 irreducible k-points) on 4 vCPUs (Intel Xeon).", "Together these used 5.4 vCPU-minutes."]}}